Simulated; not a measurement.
{"formula": "Hf3NbZn2", "space_group": "P4/mmm", "property": "Bader charges", "method": {"name": "r²SCAN, with Bader's analysis of the density", "program": "our DFT code", "known_error": "In our tests on over 100 crystals, our DFT code's and VASP's mean charges of an element differed by 0.01 e in the median, and by about 0.3 e at most, in perchlorates, where our DFT code's match a calculation with all the electrons."}, "notes": ["Sites are numbered by element in the order of the structure's list, and are given only where an element's atoms differ by 0.05 e or more.", "A Bader charge is not an oxidation state: in a salt it's usually smaller, and in an alloy it also counts how the atoms share the space.", "Our own script averages the atoms' charges, and gives any maximum of the density on a bond between two like atoms of a non-metal or metalloid to those atoms.", "Electrons between the atoms, as in an electride, count as an atom's unless the density has a maximum there.", "The values leave out spin–orbit coupling."], "values": {"mean_charges_e": {"Hf": 0.92, "Nb": -0.62, "Zn": -1.07}, "charges_of_unlike_sites_e": {"Hf1": 1.07, "Hf2": 0.84}, "mean_basin_volumes_Å3": {"Hf": 17.2, "Nb": 21.3, "Zn": 19.4}}, "structure": {"cell": {"a": 3.341, "c": 10.005}, "sites": [["Hf", "1a", 0, 0, 0], ["Hf", "2g", 0, 0, 0.3295], ["Nb", "1d", 0.5, 0.5, 0.5], ["Zn", "2h", 0.5, 0.5, 0.1639]], "relaxed_in": "r²SCAN", "starting_structure": "a calculated one from the Alexandria database"}, "ground_state": {"method": "r²SCAN", "program": "our DFT code", "energy_above_hull_meV_per_atom": 50, "magnetic_order": "none"}, "run_times": {"this_property": ["Our DFT code, r²SCAN single point with Bader charges (6 atoms, 768 k-points): 18 s on 4 vCPUs (AMD EPYC)."]}}